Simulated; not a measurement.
{"material": "amorphous As₅₀Se₅₀", "family": "infrared chalcogenide glasses", "design": {"base": "As", "second": "Se", "second_percent": 50, "third": null, "third_percent": 0, "fourth": null, "fourth_percent": 0}, "nominal_atomic_percent": {"As": 50.0, "Se": 50.0}, "method": "One cell of this glass, which learned potentials quenched from the melt and DFT then relaxed. One cell's values scatter about the glass's. The melts were cooled under a load, which was chosen to bring six trial glasses near their measured densities. So fast a quench leaves more disorder than a real glass has, and the composition may really crystallise or unmix. VASP then calculated the cells in r²SCAN+rVV10 at one k-point, without spin. A cell counts as relaxed if no force is over 0.15 eV/Å. A learned potential proposes how the ions follow a strain or a field, and directions in which it slides are pinned. That can leave one cell's modulus a fifth too high. The moduli are Voigt's averages, an upper bound. Neighbours are counted within 0.4 Å of the sum of their covalent radii but not across four-membered rings, and their means are over the atoms. The mean bond length averages each kind of bond's median. The formation energy is from the elements' crystals and molecules, whose runs had their own cutoff and k-meshes, with no correction. The electrons' responses are plain r²SCAN's. The spectrum is of independent electrons on a finer mesh, with the empty bands raised by HSE06's shift. Tauc's line is fitted where α is 100,000 to 400,000 per cm. The index is at 1550 nm, from that spectrum alone. The index leaves out the defects' absorption, below the Tauc gap or under 0.25 eV in r²SCAN. A nearly gapless cell's index can be a fifth from the others'.", "check_against_measurements": {"summary": "Against measurements on chalcogenide films and glasses, this method's mean error, and its root-mean-square error in a change, were: density 3% low and 4% (32 cases, and 1 with no value); Young's modulus 14% low and 20% (32 cases); index 7% high and 11% (18 cases); dielectric constant κ 4% high and 24% (8 cases, and 2 with no value); Tauc gap 22% low and 29% (27 cases). Over amorphous materials of all sorts, they were 1% high and 2% for 50 bond lengths, and 1% high and 13% for 53 coordination numbers. Between like materials the Tauc gap did no better than predicting no change. There were too few cases to judge dielectric constant κ. No formation energy or thermal conductivity was compared.", "properties": {"density": {"bar": "met", "least_change_taken_as_resolved": "10%"}, "Young's modulus": {"bar": "missed, with an error in a change of 20%, against a bar of 13% and 44% for predicting no change", "least_change_taken_as_resolved": "22%"}, "refractive index": {"bar": "missed, with an error in a change of 11%, against a bar of 3.5% and 22% for predicting no change", "least_change_taken_as_resolved": "13%"}, "mean bond length": {"bar": "missed, with an error in a change of 2.7% among films, against a bar of 2% and 22% for predicting no change", "least_change_taken_as_resolved": "4%"}, "mean coordination number": {"bar": "missed, with an error in a change of 13% (15% among films), against a bar of 10% and 69% for predicting no change", "least_change_taken_as_resolved": "17%"}}, "failed": {"Tauc gap, between like materials": "an error in a change of 29%, against a bar of 9% and 24% for predicting no change"}}, "atoms_in_the_cell": {"As": 50, "Se": 50}, "density_g_per_cm3": 4.448, "youngs_modulus_gpa": 15.724, "mean_coordination": 2.52, "mean_bond_length_angstrom": 2.44, "formation_energy_ev_per_atom": -0.007, "static_dielectric_constant": 12.503, "refractive_index": 3.068, "tauc_gap_ev": 1.154, "bulk_modulus_gpa": 14.44, "shear_modulus_gpa": 5.963, "electronic_dielectric_constant": 8.797, "hse06_gap_between_levels_at_gamma_ev": 1.258, "failures": [], "structure_from_the_learned_potential": {"cubic_cell_side_angstrom": 14.165, "positions_angstrom": {"As": [[8.394, 6.992, 13.329], [9.522, 4.776, 10.806], [3.674, 3.773, 0.64], [1.964, 4.262, 5.673], [7.024, 12.094, 7.893], [13.167, 13.396, 0.645], [7.541, 0.932, 12.689], [9.049, 7.332, 8.551], [7.974, 9.274, 1.667], [2.531, 6.56, 6.578], [1.595, 8.61, 3.52], [0.637, 7.835, 5.629], [13.826, 3.314, 2.687], [9.517, 10.072, 12.223], [6.132, 14.1, 10.89], [14.074, 5.742, 7.827], [7.707, 4.676, 6.166], [4.258, 13.02, 5.28], [10.246, 5.54, 7.292], [13.754, 3.891, 6.206], [10.288, 7.728, 11.868], [11.696, 9.525, 7.678], [13.202, 13.578, 8.316], [8.179, 4.556, 12.848], [12.895, 14.115, 3.035], [4.219, 1.322, 4.906], [2.258, 7.779, 9.848], [2.936, 1.334, 9.774], [0.914, 9.914, 7.089], [9.71, 12.612, 1.7], [1.56, 5.91, 12.762], [8.845, 1.562, 5.493], [5.18, 4.545, 5.632], [10.611, 13.488, 11.914], [2.052, 12.693, 7.665], [4.0, 11.615, 3.207], [11.894, 7.283, 13.697], [11.325, 2.598, 8.609], [5.606, 11.131, 13.773], [2.594, 0.238, 1.783], [0.718, 6.263, 0.891], [3.738, 7.105, 13.04], [10.573, 11.458, 8.874], [13.852, 10.187, 3.065], [6.381, 0.004, 2.075], [10.062, 6.29, 0.902], [2.703, 3.301, 7.89], [11.791, 9.435, 0.764], [3.263, 10.976, 11.413], [9.005, 8.669, 5.243]], "Se": [[11.625, 11.27, 12.146], [13.721, 9.272, 8.963], [8.673, 0.636, 1.939], [8.098, 11.315, 2.963], [11.573, 0.646, 13.728], [8.458, 12.872, 12.909], [8.745, 10.321, 9.96], [3.22, 9.941, 4.739], [14.128, 9.978, 0.636], [7.412, 2.527, 7.172], [1.074, 4.241, 9.368], [1.701, 9.183, 11.776], [6.613, 13.064, 5.67], [5.504, 10.054, 11.608], [9.512, 2.443, 10.273], [1.761, 12.497, 2.994], [3.19, 9.434, 8.412], [11.097, 12.71, 3.696], [2.195, 3.653, 12.935], [10.687, 6.879, 5.383], [12.043, 6.047, 9.001], [13.211, 4.506, 0.721], [2.259, 1.776, 3.622], [4.293, 6.773, 10.719], [5.958, 1.977, 3.387], [11.759, 2.067, 2.829], [3.231, 11.522, 13.814], [10.088, 4.025, 0.067], [2.443, 5.208, 2.151], [5.194, 5.387, 13.914], [0.761, 0.89, 0.36], [10.851, 1.024, 6.864], [12.861, 1.216, 9.861], [7.563, 7.75, 3.497], [13.205, 5.125, 4.21], [12.716, 10.878, 6.027], [7.779, 14.055, 9.131], [7.603, 5.769, 9.682], [5.628, 9.209, 1.105], [4.455, 6.778, 5.115], [7.411, 8.009, 6.918], [4.009, 13.941, 8.389], [4.969, 2.092, 10.724], [4.79, 4.505, 8.033], [9.028, 3.72, 4.396], [0.814, 12.736, 9.763], [12.121, 8.454, 2.949], [5.57, 0.719, 14.04], [0.646, 0.245, 6.675], [9.202, 11.719, 6.9]]}}, "structure_relaxed_by_dft": {"cubic_cell_side_angstrom": 14.216, "positions_angstrom": {"As": [[8.5, 7.073, 13.407], [9.545, 4.873, 10.796], [3.554, 3.657, 0.587], [1.991, 4.212, 5.802], [7.029, 12.142, 7.986], [13.159, 13.386, 0.613], [7.683, 0.959, 12.726], [9.115, 7.436, 8.416], [8.047, 9.448, 1.558], [2.514, 6.603, 6.687], [1.594, 8.677, 3.616], [0.598, 7.88, 5.721], [13.879, 3.294, 2.685], [9.614, 10.102, 12.327], [6.227, 0.011, 10.93], [14.124, 5.682, 7.864], [7.74, 4.593, 6.24], [4.241, 13.052, 5.357], [10.265, 5.528, 7.246], [13.844, 3.752, 6.336], [10.384, 7.789, 11.88], [11.705, 9.42, 7.722], [13.215, 13.652, 8.301], [8.242, 4.64, 12.852], [12.961, 14.171, 3.023], [4.2, 1.294, 4.918], [2.217, 7.761, 9.993], [3.076, 1.456, 9.81], [0.841, 9.971, 7.2], [9.823, 12.681, 1.785], [1.499, 5.937, 12.856], [8.715, 1.454, 5.47], [5.186, 4.598, 5.726], [10.633, 13.522, 11.963], [2.099, 12.709, 7.793], [4.007, 11.651, 3.293], [12.048, 7.343, 13.675], [11.164, 2.586, 8.465], [5.639, 11.251, 13.64], [2.597, 0.177, 1.772], [0.747, 6.343, 0.958], [3.742, 7.015, 13.181], [10.57, 11.365, 8.903], [13.887, 10.259, 3.211], [6.475, 0.058, 2.015], [10.268, 6.325, 0.879], [2.818, 3.433, 8.086], [11.897, 9.471, 0.743], [3.114, 11.003, 11.394], [9.103, 8.661, 5.096]], "Se": [[11.696, 11.32, 12.161], [13.72, 9.286, 9.085], [8.785, 0.683, 1.933], [8.141, 11.427, 2.963], [11.709, 0.69, 13.644], [8.504, 12.902, 13.036], [8.722, 10.319, 10.085], [3.186, 10.024, 4.856], [0.004, 10.112, 0.751], [7.275, 2.423, 7.158], [1.123, 4.327, 9.507], [1.677, 9.13, 11.946], [6.608, 13.048, 5.732], [5.398, 10.231, 11.445], [9.434, 2.546, 10.233], [1.764, 12.501, 3.011], [3.104, 9.461, 8.578], [11.159, 12.817, 3.798], [2.018, 3.636, 12.978], [10.724, 6.785, 5.292], [12.062, 5.987, 9.0], [13.185, 4.645, 0.848], [2.252, 1.744, 3.602], [4.28, 6.73, 10.844], [5.968, 1.943, 3.432], [11.81, 2.057, 2.782], [3.283, 11.681, 13.786], [10.191, 4.082, 14.191], [2.475, 5.201, 2.117], [5.162, 5.159, 13.88], [0.775, 0.759, 0.307], [10.675, 0.857, 6.875], [12.878, 1.37, 9.676], [7.662, 7.816, 3.316], [13.429, 5.047, 4.33], [12.701, 10.816, 6.074], [7.88, 14.092, 9.172], [7.661, 5.99, 9.715], [5.7, 9.364, 0.963], [4.418, 6.816, 5.175], [7.476, 7.936, 6.724], [4.081, 14.059, 8.432], [5.132, 2.201, 10.753], [4.893, 4.68, 8.146], [9.067, 3.641, 4.458], [0.746, 12.876, 9.809], [12.132, 8.569, 3.0], [5.695, 0.933, 14.08], [0.666, 0.053, 6.6], [9.152, 11.6, 6.952]]}}, "run_times": ["melt and quench on a learned NEP in LAMMPS, and an anneal on PET-MAD-S 1.6, 6 runs (100 atoms): 823 to 1,149 s each on 4 vCPUs (AMD EPYC, Intel Xeon).", "r²SCAN+rVV10 relaxation in VASP, 6 runs (100 atoms): 485 to 2,136 s each on 16 vCPUs (AMD EPYC, Intel Xeon).", "r²SCAN response to a field in VASP, with no result, 2 runs: 115 to 6,590 s each on 16 vCPUs (AMD EPYC).", "r²SCAN+rVV10 elastic constants in VASP, 6 runs (100 atoms): 748 to 1,583 s each on 16 vCPUs (AMD EPYC, Intel Xeon).", "HSE06 levels in VASP, 4 runs (100 atoms): 157 to 289 s each on 16 vCPUs (AMD EPYC, Intel Xeon).", "r²SCAN optical spectrum in VASP, 4 runs (100 atoms): 380 to 680 s each on 16 vCPUs (AMD EPYC, Intel Xeon).", "r²SCAN response to a field in VASP, 2 runs (100 atoms): 2,269 to 2,383 s each on 16 vCPUs (AMD EPYC).", "r²SCAN+rVV10 force constants in VASP, 2 runs (100 atoms): 287 to 697 s each on 16 vCPUs (AMD EPYC)."]}